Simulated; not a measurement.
{"material": "Ba(110) on Mo₂C(101) (ζ-Fe₂N structure)", "family": "metal films on conducting carbides and nitrides", "design": {"metal": "Ba(110)", "substrate": "Mo2C(101)"}, "interface": "Ba(110) on Mo₂C(101) (ζ-Fe₂N structure)", "metal_structure": "bcc", "model": "A clean film on a clean face, at 0 K. It is strained to a common cell with at least six of its atoms to a layer, and never to a smaller one or a multiple of that, even where the two lattices match, so it usually meets the face at many different sites. The work of adhesion is the work to part them, or twice the metal's surface energy if that is less. The contact angle follows from it by the Young–Dupré equation.", "method": "r²SCAN+rVV10 with PAW, in the DFT code. The learned potential PET-MAD searched for the face's reconstruction and the film's placing, and DFT relaxed the lowest that it found, with the ceramic's lower half held and the film's outer layers rigid. There is no dipole correction. The search had left different reconstructions on the slab's top and its underside, and the film was laid on each. The first is the top's, and the second is the underside's, copied to the top. The work is counted from the more stable interface, which is the second, to the lower of the two bare slabs and of the two free films. The structures, the distances and the work before the sides relax are that interface's. The ceramic's surface energy is that of a slab with the lower of those two reconstructions on both sides, by r²SCAN+rVV10, with its own PAW datasets and a smooth cutoff centred on 450 eV. The metal's surface energy is for the film's own strain, by r²SCAN+rVV10, with its own PAW datasets and a smooth cutoff centred on 300 eV. The crystal was strained in the plane as the film is, and its planes' spacing was relaxed. A slab of eight such planes, with one cell in the plane and so no room to reconstruct, was relaxed, and counted from that crystal. With no strain that method gives 0.40 J/m², against 0.40 at 450 eV in the DFT code. Each material's crystal and the ceramic's surface energy were calculated once beforehand, and aren't among this design's timed runs. The crystals are from the DFT code.", "check_against_measurements": {"summary": "The work of adhesion was compared with published wetting, mostly read at second hand (Samsonov 1980, Xiao 1996, Nicholas 1998, Frage 2002, and others). Nearly all is of liquid drops, whose works were divided by 0.78, the median ratio of the liquids' measured tensions to the calculated surface energies. Only six pairs on these crystals were scored, too few for a verdict. Changes between Ag, Cu, Co and Ni on TiN were 0.89 J/m² off, against 1.68 for predicting none. The one change of substrate was 2.7 J/m² off, against a single doubtful angle for Co on ZrN, so the least change is supported only for a change of metal. On TiN and TiC, Ag, Cu, Co and Sn came out 0.5 to 1.2 J/m² too high. Pairs that reacted in the laboratory or were disputed were left out, though some are allowed here, such as Co on TiC. The angle was not scored, and the height is unchecked. Those six are all on the rock salt structure. Two that were found later, Cu on Mo₂C and Ag on Ti₂SnC, were missed by 0.1 and 0.2 J/m². The second was calculated to wet fully, so its value is just twice silver's surface energy. The other structures are unchecked, as are films of Sb, Bi and compounds.", "properties": {"work of adhesion": {"bar": "missed, with an error in a change of 1.30 J/m² where at most 0.45 was allowed, on 4 independent changes where 8 were needed", "least_change_taken_as_resolved": "1.5 J/m²"}}}, "caution": "Some of these results are doubtful; see the notes after them.", "work_of_adhesion_J_per_m2": 0.88, "work_to_part_J_per_m2": 2.14, "work_to_part_before_sides_relax_J_per_m2": 2.27, "work_to_part_by_PET_MAD_J_per_m2": 1.84, "given_back_as_sides_relax_J_per_m2": {"film": 0.08, "ceramic": 0.05}, "contact_angle_degrees": 0, "metal_surface_energy_J_per_m2": 0.44, "ceramic_surface_energy_mean_of_both_faces_J_per_m2": 3.02, "first_layer_above_highest_ceramic_atom_angstrom": 2.36, "first_layer_to_nearest_ceramic_atom": {"Ba–Mo": {"least_angstrom": 3.0, "mean_angstrom": 3.27, "film_atoms": 8, "film_atoms_near_the_least": 6, "near_means_within_angstrom": 0.35}, "Ba–C": {"least_angstrom": 2.66, "mean_angstrom": 2.84, "film_atoms": 8, "film_atoms_near_the_least": 7, "near_means_within_angstrom": 0.35}}, "in_the_top_angstrom_of_a_cell_of_the_bare_face": "4 Mo and 3 C, for the reconstruction under the film", "area_angstrom2": 127.2, "film_principal_strains": [-0.009, -0.0956], "angle_as_laid_between_film_shortest_in_plane_bond_and_face_shortest_repeat_degrees": 57.2, "k_mesh": [4, 2, 1], "crystals": ["Mo₂C is indexed in Pbcn, with a = 4.718 Å, b = 6.040 Å, c = 5.197 Å, as DFT relaxed it. It started from the Materials Project's entry mp-1552, which PET-MAD relaxed first."], "structure_relaxed_by_PET_MAD": {"cell_angstrom": [[-7.02, 0.0, 0.0], [0.0, -18.12, 0.0], [0.0, 0.0, 33.573]], "elements": ["Mo", "Mo", "Mo", "Mo", "Mo", "Mo", "C", "C", "C", "C", "C", "C", "Mo", "Mo", "Mo", "Mo", "Mo", "Mo", "Mo", "Mo", "Mo", "Mo", "Mo", "Mo", "C", "C", "C", "C", "C", "C", "Mo", "Mo", "Mo", "Mo", "Mo", "Mo", "Mo", "Mo", "Mo", "Mo", "Mo", "Mo", "C", "C", "C", "C", "C", "C", "Mo", "Mo", "Mo", "Mo", "Mo", "Mo", "Mo", "Mo", "Mo", "Mo", "Mo", "Mo", "C", "C", "C", "C", "C", "C", "Mo", "Mo", "Mo", "Mo", "Mo", "Mo", "Mo", "Mo", "Mo", "Mo", "Mo", "Mo", "C", "C", "C", "C", "C", "C", "Mo", "Mo", "Mo", "Mo", "Mo", "Mo", "Mo", "Mo", "Mo", "Mo", "Mo", "Mo", "C", "C", "C", "C", "C", "C", "Mo", "Mo", "Mo", "Mo", "Mo", "Mo", "Ba", "Ba", "Ba", "Ba", "Ba", "Ba", "Ba", "Ba", "Ba", "Ba", "Ba", "Ba", "Ba", "Ba", "Ba", "Ba", "Ba", "Ba", "Ba", "Ba", "Ba", "Ba", "Ba", "Ba", "Ba", "Ba", "Ba", "Ba", "Ba", "Ba", "Ba", "Ba"], "positions_angstrom": [[-6.094, -8.302, 5.5], [-6.094, -2.262, 5.5], [-6.094, -14.342, 5.5], [-6.236, -11.321, 5.655], [-6.236, -5.281, 5.655], [-6.236, -17.361, 5.655], [-1.283, -11.378, 5.688], [-1.283, -5.338, 5.688], [-1.283, -17.418, 5.688], [-4.729, -9.807, 5.515], [-4.729, -3.767, 5.515], [-4.729, -15.847, 5.515], [-3.352, -11.323, 6.053], [-3.352, -5.283, 6.053], [-3.352, -17.363, 6.053], [-3.399, -8.304, 6.266], [-3.399, -2.264, 6.266], [-3.399, -14.344, 6.266], [-1.224, -9.769, 7.119], [-1.224, -3.729, 7.119], [-1.224, -15.809, 7.119], [-1.192, -6.74, 7.238], [-1.192, -0.7, 7.238], [-1.192, -12.78, 7.238], [-4.725, -6.781, 5.513], [-4.725, -0.741, 5.513], [-4.725, -12.821, 5.513], [-6.771, -8.296, 7.381], [-6.771, -2.256, 7.381], [-6.771, -14.335, 7.381], [-5.303, -6.77, 7.677], [-5.303, -0.73, 7.677], [-5.303, -12.81, 7.677], [-5.309, -9.838, 7.677], [-5.309, -3.798, 7.677], [-5.309, -15.878, 7.677], [-3.107, -8.266, 8.815], [-3.107, -2.226, 8.815], [-3.107, -14.306, 8.815], [-3.076, -11.364, 8.804], [-3.076, -5.324, 8.804], [-3.076, -17.404, 8.804], [-5.149, -11.341, 9.147], [-5.149, -5.301, 9.147], [-5.149, -17.381, 9.147], [-1.639, -9.799, 9.147], [-1.639, -3.759, 9.147], [-1.639, -15.839, 9.147], [-0.207, -11.344, 9.407], [-0.207, -5.304, 9.407], [-0.207, -17.384, 9.407], [-0.174, -8.324, 9.443], [-0.174, -2.284, 9.443], [-0.174, -14.364, 9.443], [-4.996, -9.798, 10.586], [-4.999, -3.752, 10.582], [-4.989, -15.827, 10.571], [-4.975, -6.763, 10.611], [-4.976, -0.723, 10.616], [-4.979, -12.806, 10.614], [-0.066, -6.791, 10.853], [-0.07, -0.751, 10.862], [-0.071, -12.829, 10.862], [-3.558, -8.302, 10.903], [-3.554, -2.264, 10.91], [-3.545, -14.336, 10.905], [-2.147, -6.761, 11.217], [-2.152, -0.717, 11.23], [-2.152, -12.786, 11.232], [-2.114, -9.816, 11.196], [-2.126, -3.802, 11.196], [-2.114, -15.866, 11.204], [-6.904, -8.274, 12.309], [-6.899, -2.234, 12.329], [-6.914, -14.328, 12.309], [-6.896, -11.338, 12.331], [-6.912, -5.294, 12.303], [-6.914, -17.356, 12.304], [-0.461, -11.346, 14.483], [-0.483, -5.296, 14.511], [-0.45, -17.361, 14.509], [-5.458, -9.806, 12.657], [-5.46, -3.783, 12.653], [-5.454, -15.852, 12.631], [-4.001, -11.33, 12.909], [-4.029, -5.323, 12.889], [-3.996, -17.386, 12.88], [-3.989, -8.322, 12.935], [-3.976, -2.311, 12.952], [-3.979, -14.364, 12.94], [-1.786, -9.842, 13.803], [-1.783, -3.756, 13.805], [-1.794, -15.854, 13.874], [-1.816, -6.796, 13.978], [-1.82, -0.738, 14.011], [-1.822, -12.847, 14.02], [-3.843, -6.78, 14.457], [-3.859, -0.758, 14.365], [-3.863, -12.784, 14.377], [-0.478, -8.302, 14.516], [-0.459, -2.247, 14.482], [-0.446, -14.352, 14.515], [-5.923, -6.788, 14.42], [-5.935, -0.729, 14.42], [-5.941, -12.855, 14.434], [-6.117, -9.792, 14.55], [-6.12, -3.806, 14.545], [-6.036, -15.86, 14.526], [-7.365, -20.369, 17.287], [-10.667, -22.795, 16.43], [-7.28, -24.912, 17.245], [-10.67, -27.005, 16.455], [-7.366, -29.443, 17.292], [-10.859, -31.926, 16.854], [-7.54, -33.958, 17.162], [-10.858, -17.883, 16.838], [-7.326, -18.074, 20.955], [-10.823, -20.404, 20.686], [-7.302, -22.642, 21.1], [-10.788, -24.892, 20.654], [-7.296, -27.133, 21.111], [-10.818, -29.379, 20.696], [-7.324, -31.704, 20.959], [-10.835, -33.952, 20.865], [-7.303, -20.346, 24.531], [-10.813, -22.611, 24.531], [-7.303, -24.876, 24.531], [-10.813, -27.141, 24.531], [-7.303, -29.406, 24.531], [-10.813, -31.671, 24.531], [-7.303, -33.936, 24.531], [-10.813, -18.082, 24.531], [-7.303, -18.082, 28.073], [-10.813, -20.346, 28.073], [-7.303, -22.611, 28.073], [-10.813, -24.876, 28.073], [-7.303, -27.141, 28.073], [-10.813, -29.406, 28.073], [-7.303, -31.671, 28.073], [-10.813, -33.936, 28.073]]}, "structure_relaxed_by_DFT": {"cell_angstrom": [[-7.02, 0.0, 0.0], [0.0, -18.12, 0.0], [0.0, 0.0, 33.573]], "elements": ["Mo", "Mo", "Mo", "Mo", "Mo", "Mo", "C", "C", "C", "C", "C", "C", "Mo", "Mo", "Mo", "Mo", "Mo", "Mo", "Mo", "Mo", "Mo", "Mo", "Mo", "Mo", "C", "C", "C", "C", "C", "C", "Mo", "Mo", "Mo", "Mo", "Mo", "Mo", "Mo", "Mo", "Mo", "Mo", "Mo", "Mo", "C", "C", "C", "C", "C", "C", "Mo", "Mo", "Mo", "Mo", "Mo", "Mo", "Mo", "Mo", "Mo", "Mo", "Mo", "Mo", "C", "C", "C", "C", "C", "C", "Mo", "Mo", "Mo", "Mo", "Mo", "Mo", "Mo", "Mo", "Mo", "Mo", "Mo", "Mo", "C", "C", "C", "C", "C", "C", "Mo", "Mo", "Mo", "Mo", "Mo", "Mo", "Mo", "Mo", "Mo", "Mo", "Mo", "Mo", "C", "C", "C", "C", "C", "C", "Mo", "Mo", "Mo", "Mo", "Mo", "Mo", "Ba", "Ba", "Ba", "Ba", "Ba", "Ba", "Ba", "Ba", "Ba", "Ba", "Ba", "Ba", "Ba", "Ba", "Ba", "Ba", "Ba", "Ba", "Ba", "Ba", "Ba", "Ba", "Ba", "Ba", "Ba", "Ba", "Ba", "Ba", "Ba", "Ba", "Ba", "Ba"], "positions_angstrom": [[-6.094, -8.302, 5.5], [-6.094, -2.262, 5.5], [-6.094, -14.342, 5.5], [-6.236, -11.321, 5.655], [-6.236, -5.281, 5.655], [-6.236, -17.361, 5.655], [-1.283, -11.378, 5.688], [-1.283, -5.338, 5.688], [-1.283, -17.418, 5.688], [-4.729, -9.807, 5.515], [-4.729, -3.767, 5.515], [-4.729, -15.847, 5.515], [-3.352, -11.323, 6.053], [-3.352, -5.283, 6.053], [-3.352, -17.363, 6.053], [-3.399, -8.304, 6.266], [-3.399, -2.264, 6.266], [-3.399, -14.344, 6.266], [-1.224, -9.769, 7.119], [-1.224, -3.729, 7.119], [-1.224, -15.809, 7.119], [-1.192, -6.74, 7.238], [-1.192, -0.7, 7.238], [-1.192, -12.78, 7.238], [-4.725, -6.781, 5.513], [-4.725, -0.741, 5.513], [-4.725, -12.821, 5.513], [-6.771, -8.296, 7.381], [-6.771, -2.256, 7.381], [-6.771, -14.335, 7.381], [-5.303, -6.77, 7.677], [-5.303, -0.73, 7.677], [-5.303, -12.81, 7.677], [-5.309, -9.838, 7.677], [-5.309, -3.798, 7.677], [-5.309, -15.878, 7.677], [-3.107, -8.266, 8.815], [-3.107, -2.226, 8.815], [-3.107, -14.306, 8.815], [-3.076, -11.364, 8.804], [-3.076, -5.324, 8.804], [-3.076, -17.404, 8.804], [-5.149, -11.341, 9.147], [-5.149, -5.301, 9.147], [-5.149, -17.381, 9.147], [-1.639, -9.799, 9.147], [-1.639, -3.759, 9.147], [-1.639, -15.839, 9.147], [-0.207, -11.344, 9.407], [-0.207, -5.304, 9.407], [-0.207, -17.384, 9.407], [-0.174, -8.324, 9.443], [-0.174, -2.284, 9.443], [-0.174, -14.364, 9.443], [-5.028, -9.774, 10.575], [-5.024, -3.737, 10.579], [-5.016, -15.806, 10.562], [-4.987, -6.758, 10.624], [-4.977, -0.72, 10.621], [-4.981, -12.801, 10.62], [-0.075, -6.79, 10.863], [-0.065, -0.75, 10.87], [-0.067, -12.828, 10.87], [-3.554, -8.313, 10.903], [-3.554, -2.272, 10.914], [-3.545, -14.347, 10.913], [-2.147, -6.758, 11.204], [-2.138, -0.72, 11.223], [-2.14, -12.794, 11.214], [-2.093, -9.848, 11.218], [-2.096, -3.81, 11.212], [-2.082, -15.89, 11.224], [-6.935, -8.284, 12.319], [-6.917, -2.243, 12.334], [-6.937, -14.346, 12.309], [-6.928, -11.338, 12.34], [-6.946, -5.303, 12.326], [-6.942, -17.356, 12.314], [-0.499, -11.334, 14.472], [-0.515, -5.297, 14.51], [-0.466, -17.359, 14.488], [-5.488, -9.808, 12.651], [-5.487, -3.793, 12.645], [-5.474, -15.856, 12.603], [-4.03, -11.349, 12.817], [-4.054, -5.342, 12.828], [-4.038, -17.411, 12.812], [-4.016, -8.336, 12.921], [-4.003, -2.325, 12.94], [-4.003, -14.38, 12.934], [-1.843, -9.82, 13.776], [-1.837, -3.758, 13.764], [-1.863, -15.848, 13.799], [-1.838, -6.788, 13.946], [-1.848, -0.74, 13.975], [-1.852, -12.84, 13.971], [-3.842, -6.749, 14.485], [-3.892, -0.734, 14.358], [-3.894, -12.708, 14.369], [-0.506, -8.3, 14.502], [-0.497, -2.26, 14.476], [-0.473, -14.36, 14.498], [-5.912, -6.791, 14.389], [-5.983, -0.753, 14.43], [-5.982, -12.844, 14.414], [-6.152, -9.79, 14.566], [-6.15, -3.808, 14.56], [-6.052, -15.853, 14.523], [-7.441, -20.258, 17.257], [-10.665, -22.772, 16.466], [-7.311, -24.9, 17.136], [-10.662, -26.956, 16.497], [-7.456, -29.573, 17.248], [-10.907, -31.854, 16.832], [-7.581, -33.981, 17.102], [-10.914, -17.902, 16.839], [-7.35, -18.058, 20.962], [-10.833, -20.382, 20.712], [-7.304, -22.643, 20.898], [-10.775, -24.878, 20.642], [-7.306, -27.127, 20.895], [-10.838, -29.386, 20.718], [-7.352, -31.713, 20.967], [-10.852, -33.945, 20.742], [-7.304, -20.352, 24.47], [-10.814, -22.618, 24.47], [-7.304, -24.882, 24.47], [-10.814, -27.148, 24.47], [-7.304, -29.412, 24.47], [-10.814, -31.677, 24.47], [-7.304, -33.942, 24.47], [-10.814, -18.088, 24.47], [-7.304, -18.088, 28.012], [-10.814, -20.352, 28.012], [-7.304, -22.618, 28.012], [-10.814, -24.882, 28.012], [-7.304, -27.148, 28.012], [-10.814, -29.412, 28.012], [-7.304, -31.677, 28.012], [-10.814, -33.942, 28.012]]}, "work_of_adhesion_is_capped": "The calculated work to part is larger than the metal's own work of cohesion, so the work of adhesion is the latter. The work to part is the interface's, and a margin of under about 0.1 J/m² doesn't settle which would break first.", "notes_on_the_results": {"warnings": ["The face's reconstructions come from short searches, so the film or the bare face may prefer yet another.", "To fit the cell, the film's area is reduced by over 5%, and it's strained by over 7% in one direction, far more than a thick film would hold. The metal's surface energy is that strained film's. The comparison with measurements used unstrained ones, so it doesn't test this one.", "The work to part, the contact angle and any cap on the work of adhesion are the strained film's too. A thick film or a drop would shed the strain, and its values would need a less strained cell."]}, "run_times": ["search of a film's placings with PET-MAD (140 atoms): 149 s on 16 vCPUs (AMD EPYC).", "r²SCAN+rVV10 relaxation of a slab, 5 runs (32 to 140 atoms): 65 to 740 s each on 16 vCPUs (AMD EPYC, Intel Xeon).", "r²SCAN+rVV10 single point of a bare slab, 2 runs (108 atoms): 80 to 84 s each on 16 vCPUs (AMD EPYC).", "r²SCAN+rVV10 single point of a bare film in the DFT code, 2 runs (32 atoms): 33 to 74 s each on 16 vCPUs (Intel Xeon).", "r²SCAN+rVV10 single point of a joined cell, 2 runs (140 atoms): 134 to 233 s each on 16 vCPUs (AMD EPYC, Intel Xeon).", "search of a film's placings with PET-MAD (140 atoms): 156 s on 16 vCPUs (AMD EPYC).", "r²SCAN+rVV10 relaxation of a joined cell (140 atoms): 966 s on 16 vCPUs (Intel Xeon).", "r²SCAN+rVV10 relaxation of a bare slab, 2 runs (108 atoms): 273 to 288 s each on 16 vCPUs (AMD EPYC, Intel Xeon).", "r²SCAN+rVV10 relaxation of a bare film in the DFT code, 2 runs (32 atoms): 57 to 221 s each on 16 vCPUs (AMD EPYC, Intel Xeon).", "r²SCAN+rVV10 relaxation of a metal's crystal and slab, 2 runs (8 atoms): 9 to 20 s each on 16 vCPUs (AMD EPYC, Intel Xeon)."]}